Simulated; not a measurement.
{"subject": "Diffusion of one H adatom on bare WC(0001), ending in W", "series": ["Adatoms on bare WC(0001), ending in W, in which the adatom changes", "H adatoms on bare faces of compounds and semiconductors, in which the substrate changes"], "substrate": "The cell has W₄₈C₃₆ and one adatom, in 10.07 × 10.07 Å at 120°, and is 24.0 Å high. The slab was cut from the bulk crystal, with 7 atomic layers, and W outermost on both sides. The lowest 3 are held at the bulk's places. Its lattice constants are r²SCAN+rVV10's. The clean slab was relaxed in each semilocal method, also from one random shake, which found nothing lower by over 0.02 eV.", "method": {"r²SCAN+rVV10": "Plane-wave PAW in the DFT code, with a cutoff of 510 eV (the middle of a smooth one), 3 × 3 k-points centred on Γ, Gaussian smearing of 0.15 eV extrapolated to zero, and a dipole correction. Sites and saddles were run without spin, unless a test of each found a lower magnetic state. Each site and saddle is converged to 0.03 eV/Å on DFT's own forces, and each saddle's DFT curvature along its path is negative or nearly zero, unless a doubt says otherwise. Forces had an SCF tolerance of 1e-6 eV an atom, which is looser than the default. Each energy had the default, and the program's search for lower electronic states.", "rev-vdW-DF2": "Converged in the same way in the same cell, with a cutoff of 510 eV. Its points began at r²SCAN+rVV10's, and it had no search of its own for other sites or paths.", "RPBE": "Converged in the same way in the same cell, with a cutoff of 510 eV. Its points began at r²SCAN+rVV10's, and it had no search of its own for other sites or paths.", "search": "The learned potential PET-MAD-S v1.6.0, corrected to this case's 11 r²SCAN+rVV10 points, proposed the structures. From 6 unlike places it found 2 sites and traced 2 paths between sites. Exchange with the surface's atoms isn't covered. Every energy here is DFT's, but which sites a saddle joins, and the stability of each point in other directions, rest on that corrected potential.", "left_out": "The energies have no zero-point or thermal part, and no spin–orbit coupling. The cell is neutral, and the surface has no defects but those named."}, "known_errors": ["Against 87 measured barriers on flat faces, mostly of metals, r²SCAN+rVV10's median error is 26% (0.08 eV), more often too high than too low, which misses our mark of 20%. Between cases that share an adatom or a substrate and differ by over 0.1 eV, it has the right order in 169 of 186 pairs, with a mean error of 47% of the mean difference. The measurements have errors too, and those of different laboratories sometimes differ severalfold. Only 9 of them aren't on metals (Ge(001), Si(001), TiO2(110), graphene), and there the median error is 31% (0.09 eV), or 26% in PBEsol.", "Against 26 measured adsorption energies of metal atoms, nearly all on metals, r²SCAN+rVV10's median error is 26% (0.53 eV; always guessing the measured median gives 15%), and it binds too strongly in 21. That misses our mark of 10%.", "A harder search from other starts, begun on another potential, was made for 19 random cases of this sort (4 slower ones, on the less symmetric faces above all, had not ended, and may do worse). It changed 1 of 18 barriers by over 0.03 eV (+0.12 eV), and 3 more had a value in only one of the searches. Rearranged structures are only met by chance, and it met one over 0.1 eV below the usual search's lowest in 4 of those cases. In one its lowest site was 0.1 eV (3%) lower.", "Thicker or wider slabs of this sort weren't tried with an adatom."], "meanings": "An adsorption energy is from the clean slab and the free atom, and is negative where the atom binds. A barrier for hopping is the highest saddle on the lowest route that was found from the adatom's lowest site to a copy of it, less that site's energy. A structure counts as rearranged, and not as a site, if an atom of the slab has left its place, or if the adatom lies over 2 Å below where it would touch the slab from above (by covalent radii).", "energies_eV": {"barrier for hopping, in the easiest direction": {"r²SCAN+rVV10": 0.375, "rev-vdW-DF2": 0.359, "RPBE": 0.352}, "adsorption energy": {"r²SCAN+rVV10": -3.535, "rev-vdW-DF2": -3.45, "RPBE": -3.178}}, "agreement_between_methods": ["The barrier for hopping spans 0.023 eV among these 3 methods, or 6% of their mean size.", "The adsorption energy spans 0.357 eV among these 3 methods, or 11% of their mean size.", "They agree on the sign of each energy that more than one of them gives."], "rates_per_second": {"about": "At 25, 100, 250 and 400 °C, for crossing one copy of that saddle from the site that its barrier counts from, by transition-state theory with no tunnelling or recrossing. Every method takes r²SCAN+rVV10's prefactors, which treat the adatom alone, on a held slab, as a quantum harmonic oscillator. The prefactors haven't been checked against measurements, and an error of 0.1 eV in a barrier changes a rate 49-fold at 25 °C and 5.6-fold at 400 °C.", "hopping, in the easiest direction": {"prefactor": "3.1e13, 2.8e13, 2.5e13, 2.4e13 (from vibrations of 32.7, 34.3 and 34.3 THz at the site, and 37.9 and 43.2 THz across the saddle)", "r²SCAN+rVV10": "1.4e7, 2.4e8, 6.1e9, 3.8e10", "rev-vdW-DF2": "2.7e7, 3.9e8, 8.8e9, 5.0e10", "RPBE": "3.5e7, 4.9e8, 1.0e10, 5.6e10", "fastest_over_slowest": "2.4, 2, 1.7, 1.5"}}, "routes_in_r²SCAN+rVV10": {"barrier for hopping, in the easiest direction": "Routes of this height span the whole plane. On the corrected potential one of them has 2 moves, of 1.7 and 1.7 Å, and advances by (2.5, 1.4) Å."}, "sites_and_saddles_in_r²SCAN+rVV10": {"lowest site": {"nearest_neighbours_A": "3 W at 1.97", "height_over_the_clean_slab's_outermost_atom_A": 1.0, "most_displaced_atom_of_the_slab": "W, by 0.02 Å", "adatom's_Bader_charge_e": -0.58, "adatom's_Hirshfeld_moment_muB": 0.0, "change_in_the_work_function_eV": -0.13, "atoms_around_the_adatom_A": "H 0.00 0.00 0.00; W -0.85 -1.47 -0.99; W -0.85 1.47 -0.99; W 1.70 0.00 -0.99; C 0.84 -1.46 -2.35; C -1.68 0.00 -2.35; C 0.84 1.46 -2.35; W -3.38 0.00 -1.00; W 1.69 -2.93 -1.00; W 1.69 2.93 -1.00; C -1.68 -2.91 -2.36; C -1.68 2.91 -2.36; C 3.36 0.00 -2.36; W -0.84 -1.45 -3.79; W -0.84 1.45 -3.79; W 1.68 0.00 -3.79"}, "saddle of the hop": {"energy_over_the_lowest_site_eV": 0.375, "nearest_neighbours_A": "2 W at 1.89", "height_over_the_clean_slab's_outermost_atom_A": 1.2, "most_displaced_atom_of_the_slab": "W, by 0.04 Å", "adatom's_Bader_charge_e": -0.49, "adatom's_Hirshfeld_moment_muB": 0.0, "change_in_the_work_function_eV": -0.16, "adatom's_rough_share_of_the_motion_along_the_path": 0.98, "atoms_around_the_adatom_A": "H 0.00 0.00 0.00; W 1.22 -0.83 -1.18; W -1.33 0.64 -1.18; C 0.37 0.65 -2.53; W 1.23 2.14 -1.19; W -1.31 -2.27 -1.20; C 0.37 -2.27 -2.55; C -2.15 -0.81 -2.55; C -2.15 2.11 -2.56; C 2.90 -0.81 -2.56; W 3.72 0.65 -1.20; W -1.30 3.55 -1.20; W 1.22 -3.72 -1.20; W -3.83 -0.81 -1.20"}, "other site 1": {"energy_over_the_lowest_site_eV": 0.195, "nearest_neighbours_A": "3 W at 2.01", "height_over_the_clean_slab's_outermost_atom_A": 1.07, "most_displaced_atom_of_the_slab": "W, by 0.03 Å", "adatom's_Bader_charge_e": -0.49, "adatom's_Hirshfeld_moment_muB": 0.0, "change_in_the_work_function_eV": -0.19, "atoms_around_the_adatom_A": "H 0.00 0.00 0.00; W -1.70 0.00 -1.06; W 0.85 -1.47 -1.06; W 0.85 1.47 -1.06; C 0.00 0.00 -2.43; W -1.68 -2.91 -1.08; W -1.68 2.91 -1.08; W 3.36 0.00 -1.08; C -2.52 -1.46 -2.43; C 0.00 -2.91 -2.43; C 2.52 -1.46 -2.43; C -2.52 1.46 -2.43; C 2.52 1.46 -2.43; C 0.00 2.91 -2.43"}}, "clean_surface": {"work_function_eV": {"r²SCAN+rVV10": 5.18, "rev-vdW-DF2": 5.11, "RPBE": 4.81}, "top_layer's_d_band_centre_from_the_Fermi_level_eV": {"r²SCAN+rVV10": {"W": 0.45}}}, "free_atom": {"moment_muB": {"r²SCAN+rVV10": 1.0, "rev-vdW-DF2": 1.0, "RPBE": 1.0}}, "run_times": ["r²SCAN+rVV10 relaxation of a clean slab (84 atoms): 477 s on 16 vCPUs (Intel Xeon).", "search for sites and paths on the learned potential PET-MAD-S v1.6.0 (85 atoms): 121 s on 8 vCPUs (AMD EPYC).", "r²SCAN+rVV10 single points that steer the search in the DFT code (85 atoms): 18 s on one H100.", "search for sites and paths on the learned potential PET-MAD-S v1.6.0, corrected to the DFT points so far, 2 runs (85 atoms): 125 to 134 s each on 8 vCPUs (AMD EPYC, Intel Xeon).", "r²SCAN+rVV10 points that settle a minimum, and its search for lower states, in the DFT code, 2 runs (85 atoms): 44 to 60 s each on one H100.", "r²SCAN+rVV10 points that settle a saddle, and its search for lower states, in the DFT code (85 atoms): 49 s on one H100.", "r²SCAN+rVV10 single point of a clean slab, with the search for lower states, in the DFT code (84 atoms): 702 s on 16 vCPUs (AMD EPYC 9755).", "r²SCAN+rVV10 states of a free atom in the DFT code (1 atoms): 43 s on 8 vCPUs (AMD EPYC).", "r²SCAN+rVV10 single points for the adatom's vibrations in the DFT code, 2 runs (85 atoms): 21 to 24 s each on one H100.", "rev-vdW-DF2 relaxation of a clean slab, 2 runs (84 atoms): 36 to 369 s each on 16 vCPUs (AMD EPYC).", "rev-vdW-DF2 single point of a clean slab, with the search for lower states, in the DFT code (84 atoms): 22 s on one H100.", "rev-vdW-DF2 states of a free atom in the DFT code (1 atoms): 23 s on 8 vCPUs (AMD EPYC).", "rev-vdW-DF2 points that settle a minimum, and its search for lower states, in the DFT code, 2 runs (85 atoms): 30 to 34 s each on one H100.", "rev-vdW-DF2 points that settle a saddle, and its search for lower states, in the DFT code (85 atoms): 35 s on one H100.", "RPBE relaxation of a clean slab, 2 runs (84 atoms): 22 to 275 s each on 16 vCPUs (AMD EPYC).", "RPBE single point of a clean slab, with the search for lower states, in the DFT code (84 atoms): 25 s on one H100.", "RPBE states of a free atom in the DFT code (1 atoms): 10 s on 8 vCPUs (AMD EPYC).", "RPBE points that settle a minimum, and its search for lower states, in the DFT code, 2 runs (85 atoms): 30 to 31 s each on one H100.", "RPBE points that settle a saddle, and its search for lower states, in the DFT code (85 atoms): 37 s on one H100."]}